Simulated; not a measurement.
{"formula": "CsK2NbO4", "space_group": "I-42m", "property": "electric field gradients and quadrupole couplings", "method": {"name": "r²SCAN", "program": "dft", "known_error": "In our tests on 74 crystals, 83 quadrupole couplings of various elements lay typically 10% from the measured ones, and within 25% four times in five, though small ones can be far off."}, "notes": ["The gradients are for atoms at rest. Vzz is the tensor's principal value of largest size. A coupling is the size of eQVzz/h, for the isotope's tabulated quadrupole moment Q (Stone, IAEA, INDC(NDS)-0833, 2021).", "The remaining notes are on the crystal's structure and ground state.", "In a wide-gap oxide of Ti, V, Nb, Ta, Mo or W, the gap in r²SCAN is typically 0 to 15% below the measured edge of absorption, by our tests."], "structure": {"cell": {"a": 6.531, "c": 8.069}, "sites": [["Cs", "2a", 0, 0, 0], ["K", "4d", 0, 0.5, 0.25], ["Nb", "2b", 0, 0, 0.5], ["O", "8i", 0.1657, 0.1657, 0.3696]], "relaxed_in": "r²SCAN", "starting_structure": "a calculated one from the Alexandria database"}, "values": {"sites": {"Cs": {"Vzz_1e21_V_per_m2": -5.04, "asymmetry": 0.0, "isotope": "133Cs", "quadrupole_coupling_size_MHz": 0.418, "highest_NQR_line_MHz": 0.09}, "K": {"Vzz_1e21_V_per_m2": 4.38, "asymmetry": 0.0, "isotope": "39K", "quadrupole_coupling_size_MHz": 6.39, "highest_NQR_line_MHz": 3.19}, "Nb": {"Vzz_1e21_V_per_m2": 1.67, "asymmetry": 0.0, "Vzz_axis": "along c", "isotope": "93Nb", "quadrupole_coupling_size_MHz": 12.9, "highest_NQR_line_MHz": 2.15}, "O": {"Vzz_1e21_V_per_m2": 0.91, "asymmetry": 0.32, "isotope": "17O", "quadrupole_coupling_size_MHz": 0.563, "highest_NQR_line_MHz": 0.166}}}, "ground_state": {"method": "r²SCAN", "program": "dft", "energy_above_hull_meV_per_atom": 2, "magnetic_order": "none"}, "notes_on_the_results": {"notes": ["By Löwdin's projections, Nb's d orbitals hold 3.27 electrons, and dxy + dx²−y² − (dxz + dyz)/2 − dz² is +0.01, with z along the axis of Vzz. These counts move charge from anions to cations, so they compare only between sites with like neighbours, and to about 0.03 electron. A positive imbalance makes Vzz more positive, but uneven p orbitals, which aren't counted, often outweigh it."]}, "run_times": {"this_property": ["r²SCAN single point with electric field gradients (8 atoms, 6×6×6 k-mesh): 11 s on 4 vCPUs (Intel Xeon).", "r²SCAN single point (8 atoms, 6×6×6 k-mesh): 10 s on 4 vCPUs (Intel Xeon).", "Together these used 84 vCPU-seconds."]}}